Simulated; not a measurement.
{"formula": "KCa(CO3)F", "space_group": "P-6m2", "property": "Bader charges", "method": {"name": "r²SCAN, with Bader's analysis of the density", "program": "our DFT code", "known_error": "In our tests on over 100 crystals, our DFT code's and VASP's mean charges of an element differed by 0.01 e in the median, and by about 0.3 e at most, in perchlorates, where our DFT code's match a calculation with all the electrons."}, "notes": ["A Bader charge is not an oxidation state: in a salt it's usually smaller, and in an alloy it also counts how the atoms share the space.", "Our own script averages the atoms' charges, and gives any maximum of the density on a bond between two like atoms of a non-metal or metalloid to those atoms.", "The remaining notes are on the crystal's structure and ground state.", "The gap in r²SCAN is typically 20 to 30% too narrow, by our tests."], "structure": {"cell": {"a": 5.079, "c": 4.457}, "sites": [["K", "1a", 0, 0, 0], ["Ca", "1d", "1/3", "2/3", 0.5], ["C", "1f", "2/3", "1/3", 0.5], ["O", "3k", 0.8127, 0.1873, 0.5], ["F", "1c", "1/3", "2/3", 0]], "relaxed_in": "r²SCAN", "starting_structure": "a measured one from the Crystallography Open Database"}, "values": {"mean_charges_e": {"K": 0.88, "Ca": 1.65, "C": 2.34, "O": -1.34, "F": -0.85}, "mean_basin_volumes_Å3": {"K": 18.6, "Ca": 11.8, "C": 3.5, "O": 15.3, "F": 17.7}}, "ground_state": {"method": "r²SCAN", "program": "our DFT code", "energy_above_hull_meV_per_atom": 0, "magnetic_order": "none"}, "run_times": {"this_property": ["Our DFT code, r²SCAN single point with Bader charges (7 atoms, 576 k-points): 9 s on 4 vCPUs (AMD EPYC)."]}}